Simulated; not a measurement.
{"formula": "WFe14Al", "space_group": "P4/mmm", "property": "magnetic moments under pressure", "method": {"name": "r²SCAN, from cells of slightly less and more volume with the shape and atoms relaxed, at 0 K", "program": "dft", "known_error": "In our tests of r²SCAN on three strongly magnetic metals, the net moment's fall with pressure was within 12% of the measured one in two of them, but three times too small in YFe₂, and in 29 crystals whose d ln m/d ln V was 1 or more, another meta-GGA found no magnetic order in half, and typically differed by a factor of two in the rest."}, "notes": ["The values leave out spin–orbit coupling.", "The remaining notes are on the crystal's structure and ground state.", "r²SCAN puts the magnetic metals Cr, Fe and Co too low in energy beside many of their compounds, so one that has been made can seem unstable, most of all where that element is among its competing phases.", "The magnetic orders were compared without spin–orbit coupling, which is strong on W, and can change which is lowest.", "r²SCAN can give a metal moments that are too large, or that the real one lacks, and can choose the wrong order."], "values": {"log_moment_slope_with_log_volume": 0.76, "hydrostatic_bulk_modulus_GPa": 174}, "structure": {"cell": {"a": 5.734, "c": 5.847}, "sites": [["W", "1a", 0, 0, 0], ["Fe", "1b", 0, 0, 0.5], ["Fe", "1d", 0.5, 0.5, 0.5], ["Fe", "2e", 0, 0.5, 0.5], ["Fe", "2f", 0, 0.5, 0], ["Fe", "8r", 0.2503, 0.2503, 0.2554], ["Al", "1c", 0.5, 0.5, 0]], "relaxed_in": "r²SCAN", "starting_structure": "a calculated one from the Alexandria database"}, "ground_state": {"method": "r²SCAN", "program": "dft", "energy_above_hull_meV_per_atom": 37, "magnetic_order": "ferrimagnetic"}, "notes_on_the_results": {"notes": ["With 2% less and more volume (steps of 0.02 in ln V), and the shape and atoms relaxed, in the same magnetic order, the pressure changes by +3.65 and −3.32 GPa, which is a bulk modulus of 174 GPa. Each 1% of volume changes a by 0.32% and c by 0.35%.", "The integral of the spin density's size, which is 2.53 μB per atom, changes by −1.53% when squeezed and by +1.51% when stretched, so d ln m/d ln V is 0.76. The net moment changes by −0.418 and +0.408 μB per formula unit."]}, "run_times": {"this_property": ["r²SCAN relaxation in a fixed cell, 5 runs (16 atoms, 432 k-points, spin-polarised): from 33 s (2 steps) to 70 s (3 steps) on 16 vCPUs (Intel Xeon), summing to 4.1 min."]}}